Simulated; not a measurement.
{"material": "amorphous Hf₀.₉Zn₀.₁O₁.₃₈N₀.₃₅ on GaN", "family": "amorphous insulators on GaN and silicon carbide", "design": {"channel": "GaN", "host": "Hf", "guest": "Zn", "share": 0.1, "nitrogen": 0.2}, "what": "one cell of amorphous Hf₀.₉Zn₀.₁O₁.₃₈N₀.₃₅", "formula": "Hf36Zn4N14O55", "method": "Quenched from the melt with the learned potential PET-MAD, which also gave the vibrations, and relaxed with its cell in r²SCAN (our DFT code). The gap with vibrations is from one snapshot, so its difference from the gap at rest is noisy. A gap is at Γ. It passes over one filled level for every 20 anions, and up to as many empty ones that are spread over fewer than ten atoms. The optical permittivity is from r²SCAN in VASP.", "check_against_measurements": {"summary": "Barriers for holes were compared with 18 photoemission values from three groups, mostly of simple oxides on GaN. A change of insulator within one group's values was 0.63 eV off, against 1.03 eV for predicting no change, but among the metal oxides alone it was hardly better than predicting no change. Barriers for electrons failed the same check (1.6 eV off, no better than no change), and oxynitrides, the interface's own dipole and the other properties are unchecked.", "properties": {"barrier for holes": {"bar": "missed, with an error in a change of 0.63 eV, where 0.5 was allowed and predicting no change gives 1.03", "least_change_taken_as_resolved": "0.65 eV"}}, "failed": {"barrier for electrons": "an error in a change of 1.63 eV, against a bar of 0.50 and 1.60 for predicting no change"}}, "known_limit": "Against 12 measured cases on GaN and SiC, ten of this method's conduction edges were within about 0.8 eV, as often high as low. MgO's was about 3 eV too low, and that of an oxide of Al and Ti 1.5 eV too high. So a change in the barrier for electrons between insulators was no better than predicting none.", "caveats": ["By our own rule, a cell is partly crystallised if its cations' strongest Bragg peak is over half a perfect crystal's. Glassy ones have 0.15 to 0.4 of it, and some lie between.", "The hybrid's gaps of these glasses can miss those of real films by about 2 eV either way. Silica's is 9.9 eV against a measured 8.9 (Afanas'ev and Stesmans, 2000), and MgO's barriers on GaN are 2.3 eV for holes and 0.1 for electrons, against a measured 1.2 and 2.8 (Supardan and colleagues, 2019)."], "quench_ps": 14.1, "partly_crystallised": false, "density_g_cm3": 9.31, "optical_permittivity_zz": 4.834, "gap_ev": {"r2scan": 3.325, "hse06": 4.183, "dielectric_dependent_pbe0": 4.577, "dielectric_dependent_pbe0_with_vibrations": 4.368}, "cations": {"Hf": {"anions_around": 6.278, "median_bond_angstrom": 2.124}, "Zn": {"anions_around": 4.0, "median_bond_angstrom": 2.002}}, "largest_force_left_ev_angstrom": 0.032, "structure_from_learned_potential": {"lattice_angstrom": [[11.146, 0.0, 0.0], [0.0, 11.146, 0.0], [0.0, 0.0, 11.146]], "sites_fractional": [["O", 0.0652, 0.4151, 0.9034], ["O", 0.7234, 0.1711, 0.868], ["O", 0.0278, 0.1408, 0.1562], ["O", 0.6933, 0.4102, 0.8387], ["N", 0.9134, 0.9402, 0.9555], ["O", 0.083, 0.4063, 0.1509], ["Hf", 0.4476, 0.1243, 0.6875], ["Hf", 0.2333, 0.2743, 0.5815], ["Hf", 0.4963, 0.5202, 0.5324], ["O", 0.3852, 0.6627, 0.5678], ["Hf", 0.4935, 0.4243, 0.8418], ["O", 0.5113, 0.5488, 0.7131], ["N", 0.3377, 0.7581, 0.3406], ["Hf", 0.0677, 0.2736, 0.036], ["Hf", 0.412, 0.2076, 0.0806], ["O", 0.2442, 0.9992, 0.3401], ["Hf", 0.5404, 0.7152, 0.7831], ["Zn", 0.0131, 0.3078, 0.7595], ["N", 0.6284, 0.8498, 0.9215], ["O", 0.3143, 0.4913, 0.8549], ["Hf", 0.8673, 0.1355, 0.471], ["Hf", 0.3576, 0.9027, 0.2227], ["Hf", 0.4384, 0.6256, 0.2474], ["O", 0.3498, 0.5251, 0.3817], ["N", 0.3154, 0.5419, 0.1392], ["N", 0.242, 0.2021, 0.0207], ["Hf", 0.4593, 0.8107, 0.4796], ["O", 0.9822, 0.0056, 0.4087], ["O", 0.6088, 0.0413, 0.7178], ["N", 0.95, 0.6174, 0.8026], ["Hf", 0.8707, 0.8723, 0.3408], ["O", 0.4432, 0.0971, 0.9119], ["O", 0.0666, 0.9044, 0.6578], ["O", 0.7147, 0.6674, 0.7886], ["Hf", 0.7334, 0.9269, 0.6101], ["O", 0.3645, 0.3078, 0.223], ["Hf", 0.1522, 0.5425, 0.7766], ["N", 0.8501, 0.0805, 0.6529], ["O", 0.5733, 0.8247, 0.6294], ["Hf", 0.8715, 0.0539, 0.1097], ["N", 0.1212, 0.4027, 0.6436], ["O", 0.5596, 0.4093, 0.3939], ["O", 0.6795, 0.098, 0.0773], ["Hf", 0.7573, 0.6315, 0.4528], ["Hf", 0.4259, 0.2845, 0.3957], ["Hf", 0.7158, 0.3187, 0.3413], ["Hf", 0.6283, 0.042, 0.261], ["O", 0.3014, 0.2245, 0.7494], ["O", 0.9863, 0.9089, 0.1888], ["O", 0.0643, 0.1599, 0.8387], ["Hf", 0.2334, 0.8282, 0.7432], ["N", 0.1545, 0.675, 0.6492], ["Hf", 0.2284, 0.6664, 0.4695], ["Hf", 0.8022, 0.5171, 0.722], ["O", 0.8462, 0.6837, 0.0385], ["O", 0.4115, 0.7658, 0.1063], ["O", 0.3285, 0.992, 0.7389], ["O", 0.9174, 0.2985, 0.4144], ["O", 0.1436, 0.937, 0.8723], ["O", 0.3914, 0.376, 0.561], ["O", 0.8535, 0.6936, 0.2918], ["O", 0.7924, 0.4878, 0.342], ["Hf", 0.3294, 0.6341, 0.9832], ["Hf", 0.61, 0.0369, 0.9159], ["O", 0.5277, 0.3181, 0.991], ["O", 0.5414, 0.2788, 0.7259], ["O", 0.3987, 0.1469, 0.5199], ["O", 0.7926, 0.1507, 0.282], ["O", 0.3739, 0.765, 0.8335], ["Zn", 0.5849, 0.7409, 0.052], ["O", 0.512, 0.9249, 0.3457], ["Hf", 0.9909, 0.5705, 0.9857], ["Hf", 0.9698, 0.0058, 0.7833], ["O", 0.4597, 0.0455, 0.1553], ["O", 0.0765, 0.7804, 0.4315], ["Zn", 0.1226, 0.03, 0.2288], ["O", 0.286, 0.8617, 0.5546], ["O", 0.8478, 0.4609, 0.0236], ["O", 0.7599, 0.9245, 0.2078], ["O", 0.568, 0.669, 0.4237], ["Hf", 0.7687, 0.5572, 0.1701], ["O", 0.6808, 0.5204, 0.5764], ["N", 0.6103, 0.628, 0.1748], ["Hf", 0.1463, 0.9673, 0.4905], ["N", 0.823, 0.7963, 0.5118], ["Hf", 0.243, 0.1004, 0.8689], ["O", 0.856, 0.855, 0.7366], ["O", 0.5645, 0.1997, 0.313], ["O", 0.5094, 0.5962, 0.9319], ["O", 0.1083, 0.5335, 0.3868], ["O", 0.216, 0.9194, 0.1069], ["Hf", 0.7324, 0.3142, 0.9974], ["Hf", 0.9885, 0.4272, 0.5154], ["Hf", 0.225, 0.4339, 0.26], ["Hf", 0.8025, 0.7854, 0.9008], ["O", 0.1297, 0.1269, 0.5656], ["Hf", 0.7268, 0.2362, 0.697], ["N", 0.8722, 0.3504, 0.6709], ["O", 0.2307, 0.3054, 0.402], ["O", 0.0605, 0.6767, 0.1263], ["O", 0.6998, 0.3717, 0.1669], ["O", 0.7087, 0.2308, 0.5126], ["Zn", 0.0297, 0.6636, 0.2924], ["Hf", 0.0777, 0.8376, 0.0337], ["O", 0.8876, 0.2213, 0.0166], ["N", 0.1566, 0.6851, 0.9174], ["Hf", 0.971, 0.7321, 0.634], ["N", 0.9041, 0.5774, 0.5607], ["O", 0.7362, 0.9956, 0.437]]}, "structure_after_r2scan": {"lattice_angstrom": [[11.153, -0.019, 0.077], [-0.019, 11.182, -0.01], [0.077, -0.01, 11.102]], "sites_fractional": [["O", 0.0649, 0.4168, 0.9042], ["O", 0.7222, 0.1728, 0.8682], ["O", 0.028, 0.1362, 0.1506], ["O", 0.691, 0.4101, 0.8356], ["N", 0.9099, 0.9431, 0.9541], ["O", 0.0838, 0.4012, 0.1544], ["Hf", 0.4471, 0.1244, 0.688], ["Hf", 0.2321, 0.2729, 0.5818], ["Hf", 0.4978, 0.5199, 0.5333], ["O", 0.385, 0.6607, 0.568], ["Hf", 0.4934, 0.4246, 0.8415], ["O", 0.5115, 0.5494, 0.7135], ["N", 0.339, 0.7566, 0.342], ["Hf", 0.0664, 0.2737, 0.0358], ["Hf", 0.4115, 0.2072, 0.0798], ["O", 0.2415, 0.9958, 0.3395], ["Hf", 0.5416, 0.7155, 0.7835], ["Zn", 0.0113, 0.3098, 0.761], ["N", 0.6292, 0.8501, 0.9205], ["O", 0.3134, 0.4935, 0.8539], ["Hf", 0.8692, 0.1348, 0.4699], ["Hf", 0.3571, 0.9008, 0.2235], ["Hf", 0.4391, 0.6234, 0.2469], ["O", 0.351, 0.522, 0.3808], ["N", 0.3174, 0.5404, 0.1386], ["N", 0.2421, 0.2044, 0.0212], ["Hf", 0.4583, 0.8098, 0.4817], ["O", 0.9821, 0.0018, 0.4093], ["O", 0.6078, 0.0417, 0.7178], ["N", 0.9521, 0.6192, 0.8006], ["Hf", 0.8659, 0.8734, 0.3398], ["O", 0.443, 0.0981, 0.9125], ["O", 0.0683, 0.9044, 0.6608], ["O", 0.716, 0.6677, 0.7888], ["Hf", 0.734, 0.9265, 0.6109], ["O", 0.3677, 0.3079, 0.2229], ["Hf", 0.154, 0.5407, 0.7722], ["N", 0.8494, 0.0809, 0.6532], ["O", 0.5736, 0.8248, 0.6298], ["Hf", 0.8681, 0.0561, 0.1089], ["N", 0.1205, 0.4039, 0.6417], ["O", 0.5624, 0.4095, 0.3947], ["O", 0.6761, 0.0967, 0.0773], ["Hf", 0.7581, 0.6307, 0.4527], ["Hf", 0.4272, 0.2872, 0.3954], ["Hf", 0.7189, 0.3184, 0.3417], ["Hf", 0.6243, 0.0421, 0.2612], ["O", 0.3001, 0.2233, 0.7487], ["O", 0.9835, 0.9085, 0.1889], ["O", 0.0642, 0.1613, 0.8398], ["Hf", 0.2328, 0.8276, 0.7482], ["N", 0.1563, 0.6761, 0.6491], ["Hf", 0.2293, 0.6631, 0.4697], ["Hf", 0.8031, 0.5175, 0.7224], ["O", 0.8505, 0.687, 0.0384], ["O", 0.413, 0.7639, 0.1073], ["O", 0.3278, 0.9923, 0.741], ["O", 0.9177, 0.2983, 0.4127], ["O", 0.1418, 0.938, 0.8763], ["O", 0.3896, 0.3776, 0.5616], ["O", 0.8535, 0.6946, 0.2918], ["O", 0.7945, 0.4879, 0.3407], ["Hf", 0.3278, 0.6352, 0.9828], ["Hf", 0.6095, 0.0369, 0.9148], ["O", 0.5271, 0.3207, 0.9917], ["O", 0.5395, 0.2792, 0.7254], ["O", 0.3989, 0.1496, 0.5206], ["O", 0.7937, 0.1493, 0.2811], ["O", 0.3756, 0.7666, 0.8338], ["Zn", 0.586, 0.7393, 0.0513], ["O", 0.5115, 0.923, 0.3465], ["Hf", 0.992, 0.5738, 0.9825], ["Hf", 0.9688, 0.0083, 0.7821], ["O", 0.4565, 0.0468, 0.1588], ["O", 0.0778, 0.7771, 0.4367], ["Zn", 0.121, 0.0284, 0.2291], ["O", 0.2875, 0.8626, 0.5562], ["O", 0.845, 0.4646, 0.0162], ["O", 0.7563, 0.9254, 0.2073], ["O", 0.5693, 0.6676, 0.4244], ["Hf", 0.7705, 0.5581, 0.1688], ["O", 0.682, 0.5184, 0.5772], ["N", 0.6128, 0.6264, 0.1746], ["Hf", 0.1459, 0.9641, 0.4922], ["N", 0.8236, 0.7951, 0.5114], ["Hf", 0.241, 0.1, 0.8703], ["O", 0.8565, 0.8563, 0.7357], ["O", 0.5668, 0.2, 0.3163], ["O", 0.5091, 0.5975, 0.9326], ["O", 0.109, 0.5327, 0.3855], ["O", 0.2159, 0.9152, 0.1086], ["Hf", 0.731, 0.3167, 0.9961], ["Hf", 0.9887, 0.4278, 0.5128], ["Hf", 0.2264, 0.4315, 0.2586], ["Hf", 0.8029, 0.7871, 0.9008], ["O", 0.1278, 0.126, 0.5639], ["Hf", 0.7261, 0.2375, 0.6963], ["N", 0.8726, 0.3506, 0.6694], ["O", 0.2309, 0.3051, 0.4027], ["O", 0.0631, 0.6756, 0.1262], ["O", 0.7028, 0.3714, 0.1674], ["O", 0.7104, 0.2294, 0.5127], ["Zn", 0.0299, 0.6646, 0.294], ["Hf", 0.0758, 0.839, 0.0356], ["O", 0.8848, 0.2236, 0.0187], ["N", 0.1567, 0.6891, 0.9151], ["Hf", 0.9725, 0.7328, 0.6309], ["N", 0.9045, 0.5772, 0.5599], ["O", 0.737, 0.9952, 0.4388]]}, "run_times": ["r²SCAN and HSE06 on the channel's crystal in our DFT code (4 atoms): 11 s on 16 vCPUs (Intel Xeon).", "melt, quench and vibrations of the glass with PET-MAD, 6 runs (109 atoms): 1,835 to 1,954 s each on 4 vCPUs (AMD EPYC).", "r²SCAN relaxation of the glass in our DFT code, 6 runs (109 atoms): 480 to 856 s each on 16 vCPUs (Intel Xeon).", "levels of the glass in our DFT code, once with HSE06 and twice with dielectric-dependent PBE0, 6 runs (109 atoms): 718 to 1,868 s each on 16 vCPUs (Intel Xeon).", "melt and quench of the insulator on the channel with PET-MAD, 10 runs (285 atoms): 658 to 2,030 s each on 16 vCPUs (AMD EPYC, Intel Xeon).", "r²SCAN relaxation of the stack in our DFT code, 10 runs (375 atoms): 601 to 1,968 s each on 16 vCPUs (Intel Xeon)."]}